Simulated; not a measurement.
{"formula": "Ta5N6", "space_group": "P6_3/mcm", "property": "vacancy", "of": {"defect": "N vacancy", "charge": 0}, "method": {"name": "r²SCAN supercell, relaxed in a fixed cell", "program": "dft", "known_error": "In 25 pure metals the vacancy's energy was 0.3 eV from the measured one on average and up to 1.1 eV off; no alloy or metallic compound was checked, and of magnetic compounds only two oxides, whose O vacancies were 0.3 and 0.9 eV too high."}, "notes": ["It is in a supercell of 88 atoms that repeats every 10.4 Å.", "In the compound the chemical potential of N is at most its element's, and wherever it is lower, the vacancy costs less by as much.", "The values leave out spin–orbit coupling."], "values": {"formation_energy_with_its_atom_put_in_its_element_eV": 2.62, "the_same_with_no_atom_moved_eV": 3.16, "element_as": "N₂ molecules", "change_of_net_moment_muB": 0.0}, "structure": {"cell": {"a": 5.185, "c": 10.421}, "sites": [["Ta", "4d", "1/3", "2/3", 0], ["Ta", "6g", 0.3241, 0, 0.25], ["N", "12k", 0.3414, 0, 0.6214]], "relaxed_in": "r²SCAN", "starting_structure": "a measured one from the Crystallography Open Database"}, "ground_state": {"method": "r²SCAN", "program": "dft", "energy_above_hull_meV_per_atom": 18, "magnetic_order": "none"}, "notes_on_the_results": {"notes": ["Relaxing moves the nearest atoms: 5 Ta by between 0.17 Å inwards and 0.05 Å outwards.", "A learned potential (PET-OMat) gave DFT its first guess, and found no other low minimum by pushing the atoms around this vacancy."]}, "run_times": {"this_property": ["The learned potential PET-OMat, relaxations of a supercell with a vacancy (87 atoms, 1 defect position): 47 s on 16 vCPUs (AMD EPYC).", "r²SCAN relaxation in a fixed cell, 2 runs (3×3×3 k-mesh): 68 s (88 atoms, 5 steps) and 96 s (87 atoms, 6 steps) on 16 vCPUs (AMD EPYC).", "r²SCAN single point, 5 runs: from 8 s (22 atoms, 864 k-points) to 5.5 min (87 atoms, 6×6×6 k-mesh) on 16 vCPUs (AMD EPYC), summing to 10 min.", "r²SCAN single point (22 atoms, 108 k-points): 11 s on 4 vCPUs (AMD EPYC).", "Together these used 3.7 vCPU-hours.", "Its runs, timed or not, include those on the perfect crystal, but not any shared ones behind its element's energy."]}}